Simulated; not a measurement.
{"formula": "VCrAl", "space_group": "I4mm", "property": "effective masses", "method": {"name": "r²SCAN without spin–orbit coupling or phonons, as the bare bands' conductivity masses, averaged over each edge's carriers at 300 K", "program": "The DFT code and BoltzTraP2 26.3.1", "known_error": "We have no test on magnets, whose masses depend strongly on the functional."}, "notes": ["A carrier's mass is the harmonic mean over directions.", "The distance to the next band is the least at one k-point, among the states within 0.1 eV of the edge.", "A density-of-states mass is that of one band with both spins which would hold as many carriers.", "The moments are held in their order, which a real crystal may have lost at 300 K. Another order, even of nearly the same energy, can halve or double a heavy mass.", "Coordinates of k are in the reciprocal axes of the conventional cell.", "The remaining notes are on the crystal's structure and ground state.", "r²SCAN puts the magnetic metals Cr, Fe and Co too low in energy beside many of their compounds, so one that has been made can seem unstable, most of all where that element is among its competing phases.", "r²SCAN can choose the wrong magnetic order, or give one to a crystal that really has none."], "caution": "Some of these results are doubtful; see the notes after them.", "values": {"electron_mass_mₑ": 0.68, "electron_masses_by_direction_mₑ": {"in the ab plane": 0.81, "along c": 0.51}, "electron_density_of_states_mass_mₑ": 1.4, "effective_density_of_conduction_states_at_300_K_per_cm3": 4e+19, "conduction_bottom_at": "near k = (0.41, 0.41, 0)", "distance_to_the_next_conduction_band_of_its_spin_eV": 0.88, "distance_to_the_conduction_bottom_of_the_other_spin_eV": 0.07, "hole_mass_mₑ": 2.0, "hole_masses_by_direction_mₑ": {"in the ab plane": 1.7, "along c": 3.3}, "hole_density_of_states_mass_mₑ": 4.6, "effective_density_of_valence_states_at_300_K_per_cm3": 2.5e+20, "valence_top_at": "near k = (0.47, 0.46, 0.49)", "distance_to_the_next_valence_band_of_its_spin_eV": 0.44, "distance_to_the_valence_top_of_the_other_spin_eV": 0.33}, "structure": {"cell": {"a": 3.125, "c": 8.598}, "sites": [["V", "2a", 0, 0, 0], ["Cr", "2a", 0, 0, 0.358], ["Al", "2a", 0, 0, 0.6826]], "relaxed_in": "r²SCAN", "starting_structure": "a calculated one from the Open Quantum Materials Database"}, "ground_state": {"method": "r²SCAN", "program": "dft", "energy_above_hull_meV_per_atom": 24, "magnetic_order": "ferrimagnetic"}, "notes_on_the_results": {"notes": ["HSE06 puts the conduction bottom near k = (0.4, 0.36, 1), so the electrons' masses may differ from these.", "The gap of these bands, 0.29 eV, is well under HSE06's, 0.86, but HSE06 can overstate the gaps of such compounds, so either may be the nearer.", "The real crystal may be a metal, without these band edges.", "The remaining notes are on the crystal's structure and ground state.", "Calculated moments can open a gap as narrow as this crystal's in one that is really a metal, as r²SCAN's do in TaSe₂, though a real gap may also be wider."]}, "run_times": {"this_property": ["r²SCAN single point with band energies, 6 runs (3 atoms, 864 k-points, spin-polarised): from 9 s (bands at 2 k-points) to 19 s (bands at 320 k-points) on 4 vCPUs (AMD EPYC), summing to 88 s.", "BoltzTraP2, band interpolation and Boltzmann transport (3 atoms, 7 bands, 618 irreducible k-points): 14 s on 4 vCPUs (Intel Xeon).", "Together these used 6.8 vCPU-minutes."]}}